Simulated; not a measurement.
{"formula": "C8H20N10Ni", "space_group": "P2_1/c", "property": "band gap", "method": {"name": "HSE06, without phonons or spin–orbit coupling, but for the values that name the coupling", "program": "dft", "known_error": "In our tests on crystals of molecules or rare-gas atoms, HSE06's gap was 2 to 4.6 eV narrower than our G₀W₀'s and 3.8 narrower than one measured band gap, though 0.3 above one edge of absorption."}, "notes": ["Coordinates of k are in the reciprocal axes of the conventional cell."], "structure": {"cell": {"a": 6.322, "b": 8.969, "c": 11, "beta": 98.18}, "sites": [["Ni", "2a", 0, 0, 0], ["C", "4e", 0.0353, 0.1079, 0.2457], ["C", "4e", 0.2634, 0.2266, 0.1284], ["C", "4e", 0.443, 0.6763, 0.9694], ["C", "4e", 0.4602, 0.6171, 0.7556], ["N", "4e", 0.0152, 0.594, 0.1374], ["N", "4e", 0.041, 0.5099, 0.3381], ["N", "4e", 0.1729, 0.2196, 0.2317], ["N", "4e", 0.2075, 0.1446, 0.029], ["N", "4e", 0.423, 0.1676, 0.6278], ["H", "4e", 0.0157, 0.1833, 0.4187], ["H", "4e", 0.1112, 0.0797, 0.8022], ["H", "4e", 0.1442, 0.5317, 0.1259], ["H", "4e", 0.2995, 0.1616, 0.9623], ["H", "4e", 0.3255, 0.5869, 0.955], ["H", "4e", 0.3411, 0.699, 0.7159], ["H", "4e", 0.3563, 0.717, 0.4678], ["H", "4e", 0.3777, 0.5145, 0.7724], ["H", "4e", 0.4319, 0.0934, 0.8102], ["H", "4e", 0.4629, 0.161, 0.4401]], "relaxed_in": "r²SCAN+rVV10", "starting_structure": "a measured one from the Crystallography Open Database"}, "values": {"band_gap_eV": 4.63, "gap_type": "indirect, but nearly direct", "valence_top_at": "Γ", "conduction_bottom_at": "zone-boundary point k = (0.5, 0, 0)", "least_direct_gap_eV": 4.65, "least_direct_gap_at": "zone-boundary point k = (0.5, 0, 0)", "band_gap_with_spin_orbit_eV": 4.62}, "ground_state": {"method": "r²SCAN+rVV10", "program": "dft", "energy_above_hull_meV_per_atom": 80, "band_gap_eV": 2.59, "magnetic_order": "none"}, "notes_on_the_results": {"notes": ["The gap with spin–orbit coupling is HSE06's, less the 0.01 eV that the coupling takes from the gap in r²SCAN on this structure."]}, "run_times": {"this_property": ["HSE06 single point with band energies (78 atoms, 16 k-points, bands at 5 k-points): 78 s on 32 vCPUs (Intel Xeon).", "r²SCAN single point, 2 runs (78 atoms): 15 s (16 k-points) and 41 s (72 k-points) on 16 vCPUs (Intel Xeon).", "r²SCAN single point with band energies, 2 runs (78 atoms, 16 k-points): 27 s (bands at 25 k-points) and 58 s (bands at 69 k-points) on 16 vCPUs (Intel Xeon).", "r²SCAN+SOC single point with band energies (78 atoms, 16 k-points, with a search for the band edges over many further k-points): 88 s on 16 vCPUs (Intel Xeon).", "Together these used 1.7 vCPU-hours.", "Of these, the runs added for a study of the band edges with spin–orbit coupling (methods run: r²SCAN, r²SCAN+SOC) used 61 vCPU-minutes.", "A calculation may also rest on runs that weren't added for it."]}}